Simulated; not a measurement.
{"formula": "Ca2SnO4", "space_group": "Imma", "property": "point defect", "of": {"defect": "Ca on Sn's site"}, "method": {"name": "r²SCAN supercell at one k-point, searched from several starting structures in PBEsol, corrected for its size, and set against HSE06's band edges", "program": "VASP 6.6.1, with our DFT code for the band edges and the permittivity, and pydefect 0.10.1 for the correction", "known_error": "This sort of defect wasn't checked systematically, but donors' levels deeper than 0.1 eV were 0.4 eV from measured ones on average, and anion vacancies' 0.6 eV, and localised holes were up to 0.8 eV too deep; formation energies were 0.5 eV off for Schottky and Frenkel pairs, nearly all in halides, and a like calculation of neutral oxygen vacancies was 0.8 eV off."}, "notes": ["Charges from +2 to −2 were calculated, in a supercell of 70 atoms whose images lie 9.5 Å apart. There, at one mean-value k-point, away from Γ, VASP relaxed 14 defect structures with PBEsol, and then, with r²SCAN, the best at each charge that the defect held. A relaxation stops, often at its first step in the second functional, once it is predicted to gain under 4 meV more in the first or 8 meV in the second, and that gain is counted. One that runs out of steps may have up to 50 meV left. The size correction (after Kumagai and Oba) uses a static permittivity of 8.2 to 10.6 by axis.", "The remaining notes are on the crystal's structure and ground state.", "The gap in r²SCAN is typically 20 to 30% too narrow, by our tests."], "caution": "Some of these results are doubtful; see the notes after them.", "structure": {"cell": {"a": 6.474, "b": 6.645, "c": 9.523}, "sites": [["Ca", "4a", 0, 0, 0], ["Ca", "4e", 0, 0.25, 0.6114], ["Sn", "4c", 0.25, 0.25, 0.25], ["O", "8h", 0, 0.0373, 0.2486], ["O", "8i", 0.24, 0.25, 0.0364]], "relaxed_in": "r²SCAN", "starting_structure": "a guess, made by putting other elements into another crystal's structure, and relaxing or resizing it with learned potentials"}, "values": {"host_band_gap_eV": 3.74, "stable_charges": [0, -1, -2], "further_charges_may_be_stable": true, "transition_levels": [{"charges": "0/-1", "above_valence_band_eV": null, "below_conduction_band_eV": null}, {"charges": "-1/-2", "above_valence_band_eV": 1.74, "below_conduction_band_eV": 2.0, "kind": "hole localised at the defect"}], "formation_energy_with_fermi_level_at_valence_band_top_eV": {"0": null, "-1": 3.84, "-2": 5.58}, "formation_energy_with_fermi_level_in_mid_gap_eV": 1.84, "growth_for_these_energies": {"favours_the_defect": "most", "chemical_potentials_from_elements_at_0_K_eV": {"Ca": -5.34, "Sn": -3.86}, "in_equilibrium_with": ["the phases into which the crystal would decompose, in its place", "O₂ gas at 1000 K and 1 bar", "solid CaO from the Materials Project", "solid CaSnO₃ from the Materials Project"]}, "opposite_growth": {"chemical_potentials_from_elements_at_0_K_eV": {"Ca": -3.41, "Sn": 0.0}, "in_equilibrium_with": ["the phases into which the crystal would decompose, in its place", "elemental Sn", "solid CaO from the Materials Project", "solid CaSnO₃ from the Materials Project"], "adds_to_formation_energy_eV": 1.93}, "unpaired_electrons": {"-1": 1, "-2": 0}, "capture_of_a_carrier": {"charge_before": -1, "captures": "electron", "zero_phonon_line_eV": 2.0, "relaxation_energy_eV": 0.97, "mean_phonon_energy_meV": 49, "huang_rhys_factor": 19.9, "classical_barrier_to_nonradiative_capture_eV": 0.27, "emission_peak_if_radiative_eV": 1.03, "emission_width_at_300_K_eV": 0.6}}, "ground_state": {"method": "r²SCAN", "program": "our DFT code", "energy_above_hull_meV_per_atom": 77, "magnetic_order": "none"}, "notes_on_the_results": {"notes": ["Aligned by the mean electrostatic potential, HSE06's valence-band top lies 0.78 eV below r²SCAN's, and its conduction-band bottom 0.26 eV above r²SCAN's, whose gap is 2.69 eV with the supercell's settings. These values leave out spin–orbit coupling, which hardly changes the ground state's gap. Unless it is said below, a deep level stays put while those edges move, so its depth changes by that edge's shift.", "The level (0/−1) isn't given: a further hole may well be held like the one before it, but this method can't show how deeply. At the level (−1/−2) the hole is localised on a single O (one with 4 Ca neighbours). Its energy is taken from the orbital that it empties, in the distorted cell with that orbital filled, since r²SCAN would spread it out, and moves with the valence-band top from r²SCAN to HSE06. It isn't known whether the defect can turn positive.", "At a charge of −2, it has 6 O at 2.29 to 2.42 Å, where Sn had 6 O at 2.04 to 2.15 Å. At a charge of −1 the defect has the localised hole. 82% of its orbital is on one O. The O's 4 bonds to Ca, of 2.13 to 2.29 Å, lengthen by 0.12 Å.", "At a charge of 0 it or the atoms near it can rearrange, but the best such structure that was found misses being stable by 0.72 eV where it comes nearest: it has 6 O at 2.17 to 2.53 Å, where Sn had 6 O at 2.04 to 2.15 Å, and lies 0.5 Å off the site, and 2 O atoms have moved 0.7 Å off their sites, and two O have formed a bond of 1.54 Å.", "These energies put the crystal 51 meV per atom above its competing phases of other formulas, so it is taken as level with them, which narrows the chemical potentials' range or fixes them.", "At a charge of −1 the defect can capture an electron from the conduction-band bottom, which frees 2.00 eV. The atoms then move, by 2.1 amu^½ Å in mass-weighted distance, and give 0.97 eV to phonons, so the emission peaks at 1.03 eV. Of that relaxation, 0.34 eV is the correction for the cell's size, mostly for the ions' polarisation beyond it. The motion and its forces are only those within the cell. By the forces that set off that motion, the phonons' mean energy is 49 meV, and so the Huang–Rhys factor is 20. That makes the band 0.51 eV wide at half its height in the cold, and 0.60 eV at 300 K. The two states' parabolas cross 0.27 eV up, which is the classical barrier to capture without light. Any error in HSE06's gap passes into these energies. Stiff modes rule the phonons' mean energy, so the Huang–Rhys factor is a lower bound. In our tests in GaN, this method's emission peaks were 0.15 to 0.9 eV too low.", "These further numbers aren't settled. By r²SCAN's own states, at +2, +1, 0, −1 and −2, without the trapped one, (0/−1) lies 0.13 eV inside the valence band.", "By this method a hole also traps itself in the perfect crystal, by 0.35 eV, so no more than the rest of its depth binds it to the defect.", "These numbers aren't settled, and are only for information. With the Fermi level at the valence-band top, the formation energy came out at 3.59 eV or less at a charge of 0. A bound isn't a run's energy, but that of the next charge with a weakly bound carrier added.", "O₂ is taken as no richer than at 1000 K and 1 bar, and all else is at 0 K. With the Fermi level less than 0.95 eV below the conduction-band bottom its energy is below zero, so it would form until it had pushed the Fermi level back. No growth is in equilibrium with so unstable a crystal. Its own atoms' chemical potentials are on average 0.05 eV higher than those that are used, and one element's may be many times that, which would shift the formation energies, but not the levels.", "Only the nearest neighbours are listed, so longer bonds may be left out. HSE06 often makes so wide a gap too narrow, by a few tenths of an eV or, in the widest, by over 2 eV, so levels may lie further from one edge or both than is given, and one just inside the true gap may be missed. The edges' error also passes into the formation energies of charged states, and of those with a shallow or localised carrier.", "The remaining notes are on the crystal's structure and ground state.", "The crystal lies 77 meV per atom above another structure of this formula, a measured one (COD 1529022) in space group Pbam."]}, "run_times": {"this_property": ["Our DFT code, r²SCAN single point (14 atoms, 48 k-points): 10 s on 4 vCPUs (AMD EPYC).", "Our DFT code, HSE06 single point with band energies (14 atoms, 48 k-points, bands at 2 k-points): 51 s on 16 vCPUs (AMD EPYC).", "Our DFT code, r²SCAN single point with band energies (14 atoms, 5×5×5 k-mesh, bands at 4 k-points): 15 s on 4 vCPUs (AMD EPYC).", "Our DFT code, r²SCAN DFPT Γ-point phonons, permittivity and Born charges with their ground state (14 atoms, 48 k-points, further k-points of its own for the field's response): 21 s on 16 vCPUs (AMD EPYC).", "pydefect, finite-size charge corrections, 21 runs: 2 to 5 s each on 4 vCPUs (AMD EPYC), summing to 57 s.", "Its runs, timed or not, include those on the perfect crystal, and any on an element, but not those behind its hull of competing phases."]}}